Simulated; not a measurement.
{"formula": "MgPt6Sb", "space_group": "P4/mmm", "property": "optical response and colour of a metal", "method": {"name": "r²SCAN", "program": "dft", "known_error": "In our tests on 21 metals, its reflectance near 633 nm missed the measured one by 4 percentage points in the median, but by 19 to 28 in copper, TiN and AuAl₂, and in an earlier test by 38 in VN."}, "notes": ["The spectrum is that of independent particles, without local fields or spin–orbit coupling. The free electrons' damping isn't calculated, but taken as 0.1 eV. The transitions between bands are smeared by 0.1 eV, and their lifetimes, which would smooth peaks and dips, are left out.", "A reflectance is a flat surface's at normal incidence, and the colour is that of its mirror reflection in daylight. They and ε are means over polarisations. The film is free-standing and has that mean ε, and the sunlight is AM1.5G. The sphere is far smaller than the wavelength, and a value for a range is a mean over photon energy.", "The lowest plasmon is taken as the first energy at which ε₁ rises through zero with an ε₂ under 2, or under 5 if that zero is sharp. The strongest peak of energy loss can lie far higher. Over 8 eV ε₁ often grazes zero, so the plasmon can be many eV wide, and another zero could have counted. Its energy hasn't been tested against measurement."], "values": {"unscreened_plasma_energy_of_free_electrons_eV": 3.38, "polarisation_of_plasmon_and_onset": "none, as they are those of the mean ε", "lowest_plasmon_eV": 22.82, "interband_onset_eV": null, "reflectance_percent": {"450 nm": 60, "550 nm": 60, "633 nm": 60, "650 nm": 60}, "permittivity_at_633_nm": {"ε1": 6.6, "ε2": 35}, "interband_ε2": {"0.5 eV": 19, "0.75 eV": 26, "1 eV": 28, "1.25 eV": 36, "1.5 eV": 38, "2 eV": 35, "3 eV": 19, "5 eV": 6.6}, "colour_CIELAB": {"L*": 82, "a*": -3, "b*": 0, "C*": 3}, "sunlight_absorbed_by_an_opaque_piece_percent": 41, "daylight_through_a_10_nm_film_percent": 12, "width_of_hyperbolic_range_eV": 0.0, "absorption_of_a_small_sphere_in_water_um2_per_um3": {"400 to 700 nm": 9.7, "700 to 1350 nm": 2.7}, "mean_interband_ε2_from_800_to_2500_nm": 30}, "structure": {"cell": {"a": 3.974, "c": 8.018}, "sites": [["Mg", "1a", 0, 0, 0], ["Pt", "1c", 0.5, 0.5, 0], ["Pt", "1d", 0.5, 0.5, 0.5], ["Pt", "4i", 0, 0.5, 0.2426], ["Sb", "1b", 0, 0, 0.5]], "relaxed_in": "r²SCAN", "starting_structure": "a calculated one from the Alexandria database"}, "ground_state": {"method": "r²SCAN", "program": "dft", "energy_above_hull_meV_per_atom": 28, "magnetic_order": "none"}, "notes_on_the_results": {"notes": ["The mean ε₁ first rises through zero at 0.53 eV, but with an ε₂ of 26 that is too damped to count as a plasmon. The lowest zero that is sharp, or has little loss, is the plasmon at 22.82 eV.", "Up to 8 eV, the mean ε₂ of the transitions between bands has a local peak of 40 at 1.6 eV. It is already over 1 at 0.3 eV, the lowest energy that is looked at, so no onset is given. A clear window, in which it stays under 1 just above the plasmon, is looked for only where the plasmon lies under 5 eV.", "At 633 nm, depending on the polarisation, it reflects 61% across c and 57% along c, a contrast of 4 points.", "The absorption of a small sphere of it in water has no strong, clear peak between 0.5 and 5 eV, but rises to 79 μm² per μm³ by 5 eV. The sphere's plasmon needs ε₁ near −3.5 and a small ε₂.", "From 2.28 eV to 2.41 eV, ε₁ is negative for one polarisation and positive for another, and that is the widest of several such stretches. But to count as hyperbolic it has to be larger in size than ε₂ in both, and no such range is 0.05 eV wide. Within that stretch it comes nearest at 2.37 eV, where ε is −4.6 + 34i across c and 5.6 + 41i along c."]}, "run_times": {"this_property": ["r²SCAN single point with independent-particle optics (8 atoms, 486 k-points, 138 bands, k·p interpolation between the k-points): 2.2 min on 4 vCPUs (Intel Xeon)."]}}